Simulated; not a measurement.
{"formula": "CaIrCl6", "space_group": "C2/m", "property": "magnetic ground state among collinear orders", "method": {"name": "r²SCAN+rVV10", "program": "The DFT code, and the DFT code for spin–orbit coupling, in r²SCAN's locally collinear form", "known_error": "On insulators without a U in our tests, it told rightly whether a magnet has a net moment or is an antiferromagnet in 124 of 135, missed measured ordered moments by 0.4 μB on average, and gave an order to 9 of 22 that really have none. Its competing phases and elements may have used any of our builds. Put on one zero, their energies agreed within 0.13 meV per atom in nine of ten, but about one magnetic run in fifty ended in another state."}, "notes": ["The moments are spins alone, and a site's is that within a sphere whose radius is about 0.4 of its atom's shortest bond. That holds only a third to three quarters of a 4d or 5d ion's spin.", "A label such as Cl1 counts that element's sites, in the structure's order.", "The values with spin–orbit coupling rest on a further run, with no atom moved and the spins started along c. All the others leave it out.", "Without a U, the gap in r²SCAN+rVV10 of a compound with moments on an open d shell can be several times too narrow.", "The magnetic orders were compared without spin–orbit coupling, which is strong on Ir, and can change which is lowest."], "caution": "Some of these results are doubtful; see the notes after them.", "values": {"magnetic_order": "antiferromagnetic", "kind_of_order_is_decided_in_this_method": false, "net_moment_μB_per_formula_unit": 0.0, "site_moments_μB": {"Ir": [0.51, -0.51], "Cl1": [0.08, -0.08]}, "with_spin_orbit": {"sizes_of_spin_moments_μB": {"Ir": 0.28}}, "without_it_on_the_same_k_points": {"sizes_of_spin_moments_μB": {"Ir": 0.51}}, "list_of_orders": [{"order": "the ground state's order (spins opposed in all of the Ir–Ir pairs at 6.12 Å and all at 6.72 Å)", "energy_meV_per_magnetic_atom": -0.5}, {"order": "spins opposed in half of the Ir–Ir pairs at 6.12 Å and all at 6.72 Å", "energy_meV_per_magnetic_atom": -0.3}, {"order": "spins opposed in half of the Ir–Ir pairs at 6.12 Å and none at 6.72 Å", "energy_meV_per_magnetic_atom": -0.2}, {"order": "spins opposed in all of the Ir–Ir pairs at 6.12 Å and none at 6.72 Å", "energy_meV_per_magnetic_atom": -0.1}, {"order": "parallel spins", "energy_meV_per_magnetic_atom": 0}]}, "structure": {"cell": {"a": 7.726, "b": 9.499, "c": 6.722, "beta": 114.44}, "sites": [["Ca", "2a", 0, 0, 0], ["Ir", "2c", 0, 0, 0.5], ["Cl", "4i", 0.2697, 0, 0.4343], ["Cl", "8j", 0.132, 0.1733, 0.7694]], "relaxed_in": "r²SCAN+rVV10", "starting_structure": "a calculated one from the Alexandria database"}, "ground_state": {"method": "r²SCAN+rVV10", "program": "The DFT code, and the DFT code for spin–orbit coupling, in r²SCAN's locally collinear form", "energy_above_hull_meV_per_atom": 62}, "notes_on_the_results": {"notes": ["By their coarse meshes of k-points, the list's energies can be several meV off.", "The lowest orders that were compared lie within 1 meV per magnetic atom of each other, so in this method the crystal would order only below about 10 K, if at all, unless other pairs of spins couple more strongly.", "The magnetic order is undecided, since the lowest states are too close to rank with confidence. One of them has a net moment of 1.0 μB per formula unit, and the values are for another. Spins are opposed in all of the Ir–Ir pairs at 6.12 Å and in all at 6.72 Å. With its spins parallel, the net moment is 1.00 μB per formula unit, which counts the spin outside the spheres too.", "This is the lowest state found from 11 collinear starts. The list's distances and energies, per Ir, are from rougher runs with fewer k-points, on the structure relaxed from parallel spins. With the full k-points, and relaxed only where that promised a gain, this state lies 0.5 meV per Ir below parallel spins. Relaxing this order promised next to no gain, so its structure is the one to which the parallel start relaxed. The gap depends on the order: in r²SCAN+rVV10 and on the same k-points, another state, with a net moment of 1.0 μB per formula unit, has a gap that is 0.16 eV narrower. The list leaves out further states, from +0.3 up.", "The two runs' gaps are 0.43 eV with the coupling and 0.36 eV without it, and the gap that is given adds that change to the ground state's own. The spins' common axis was held where it started, and another may be lower in energy.", "With spin–orbit coupling, Ir's spin density can point many ways within each atom, and r²SCAN has no unique form for that. The run with it takes the locally collinear form, which follows the spin's direction at each point. The gap and Ir's spin can depend strongly on that choice, and on the code. The projected form, which is the DFT code's default and takes only the spin along one axis, tends to give narrower gaps, and the multicollinear form wider ones. None is known to be the most accurate.", "The integral of the spin density's size, whatever its direction, is 1.07 μB per formula unit with the coupling and 1.06 without it."]}}